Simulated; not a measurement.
{"formula": "Cu6MoO8", "space_group": "Pm-3", "property": "relaxed structure and formation energy", "method": {"name": "r²SCAN+U (U = 2.7 eV on Mo)", "program": "dft", "known_error": "On oxides and halides with a U in our tests, it missed measured formation enthalpies by 0.03 eV per atom and volumes by 1% on average. Its competing phases and elements may have used any of our builds. Put on one zero, their energies agreed within 0.13 meV per atom in nine of ten, but about one magnetic run in fifty ended in another state."}, "notes": ["A learned potential took the relaxation's first steps, and DFT finished it. No distortion of lower symmetry was looked for, except any that an order of spins or orbitals brings, so the crystal may be unstable against one.", "The hull is built from a list of measured and predicted phases of these elements, in the same method. Most of those were relaxed by a learned potential and then loosely by DFT, which in a few left the potential's cell as it was.", "The energies of the metals with a U, and of O₂, F₂ and Cl₂, each have a shift that is fitted to measured formation enthalpies.", "The formation energy is relative to fcc Cu, Mo's fitted energy and O₂'s fitted energy.", "Our list of phases has no other structure of this formula, so none was compared.", "r²SCAN binds monovalent Cu in oxides too weakly against divalent Cu and the metal, by about 0.1 eV for each Cu atom in our test against measurement. So it makes Cu₂O unstable against CuO and Cu, though the real one is stable.", "Its gap is called direct or indirect in the zone of the magnetic cell, which is twice as large as the crystal's primitive cell and folds its bands.", "The gap in r²SCAN+U may be too narrow, but a U on Mo or W can also open a gap in a crystal that is really a metal.", "r²SCAN+U can choose the wrong magnetic order, or give one to a crystal that really has none."], "caution": "Some of these results are doubtful; see the notes after them.", "structure": {"cell": {"a": 5.437}, "sites": [["Cu", "6f", 0.2568, 0, 0.5], ["Mo", "1a", 0, 0, 0], ["O", "8i", 0.231, 0.231, 0.231]], "relaxed_in": "r²SCAN+U (U = 2.7 eV on Mo)", "before_relaxation": {"source": "a calculated one from the Alexandria database", "space_group": "Pm-3", "cell": {"a": 5.503}, "sites": [["Cu", "6f", 0.256, 0, 0.5], ["Mo", "1a", 0, 0, 0], ["O", "8i", 0.2312, 0.2312, 0.2312]]}}, "values": {"formation_energy_eV_per_atom": -1.007, "energy_above_hull_meV_per_atom": 80, "band_gap_eV": 0.42, "gap_is_direct": false, "least_direct_gap_eV": 0.69, "density_g_per_cm3": 6.25, "volume_Å3_per_atom": 10.72, "magnetic_order": "antiferromagnetic", "kind_of_order_is_decided_in_this_method": false, "net_moment_μB_per_formula_unit": 0.0, "dimensions_of_bonding": 3, "is_polar": false, "nearest_neighbours_Å": {"Cu–O": 1.93, "Mo–O": 2.18}, "neighbours": {"Cu": "4 O at 1.93 Å and 2 Cu at 2.64 and 2.79 Å [CuO₄ square, angles 81 to 98°]", "Mo": "8 O at 2.18 Å [MoO₈ cube]", "O": "3 Cu at 1.93 Å and 1 Mo at 2.18 Å"}, "shortest_distances_of_other_pairs_Å": {"Cu–Mo": 3.06}, "lowest_mixture_of_other_formulas": [{"formula": "CuO", "space_group": "C2/c", "share_of_atoms": 0.8, "formation_energy_eV_per_atom": -0.845, "structure_is_from": "the Materials Project"}, {"formula": "MoO2", "space_group": "P4_2/mnm", "share_of_atoms": 0.2, "formation_energy_eV_per_atom": -2.052, "structure_is_from": "the Materials Project"}], "energy_above_that_mixture_meV_per_atom": 80}, "notes_on_the_results": {"notes": ["Through its 4 O, Cu shares edges with 2 Mo, and corners with 8 Cu (Cu–O–Cu 119°). Through its 8 O, Mo shares edges with 12 Cu.", "The magnetic order is undecided, since the states that were compared may fill their orbitals differently.", "In its magnetic order, a distortion strains the crystal by up to 2.9% and shifts atoms by up to 0.08 Å, which is averaged out in the structure that is given. Before that averaging, Mo has 8 O (2 at 2.16 and 6 at 2.18 Å).", "Occupations of the d shells' natural orbitals, out of 1 for each spin, with U = 2.7 eV on Mo: Mo, majority 0.99 × 2, 0.35 × 2, 0.34 and minority 0.30 × 3, 0.12 × 2.", "The electrons with a U may settle in several states, and this is the lowest that a search found in this cell."]}, "run_times": {"relaxation_and_ground_state": ["The learned potential PET-MAD, first guess at the structure, which DFT may not use (15 atoms): 10 s on 4 vCPUs (AMD EPYC).", "r²SCAN+U single point, 36 runs (spin-polarised): from 6 s to 45 s (both of those: 15 atoms, 54 k-points) on 4 vCPUs (AMD EPYC), summing to 11 min.", "r²SCAN+U single point, 9 runs (spin-polarised): from 10 s (30 atoms, 4×4×4 k-mesh, light settings) to 32 s (30 atoms, 5×5×5 k-mesh) on 16 vCPUs (AMD EPYC), summing to 2.5 min.", "r²SCAN+U search for the lowest filling of the orbitals, 6 runs (spin-polarised, light settings): from 6 s to 2.9 min (both of those: 15 atoms, 3×3×3 k-mesh) on 4 vCPUs (AMD EPYC), summing to 6.6 min.", "r²SCAN+U relaxation, 8 runs (spin-polarised): from 13 s (15 atoms, 250 k-points, 6 steps) to 2.0 min (15 atoms, 250 k-points, 17 steps) on 16 vCPUs (AMD EPYC), summing to 5.9 min.", "r²SCAN+U single point, 5 runs (15 atoms): from 9 s (108 k-points, light settings) to 2.4 min (108 k-points, spin-polarised, light settings) on 4 vCPUs (AMD EPYC), summing to 4.9 min.", "r²SCAN+U relaxation (15 atoms, 250 k-points, spin-polarised, 14 steps): 3.9 min on 16 vCPUs (AMD EPYC).", "r²SCAN+U single point with band energies, 3 runs (30 atoms, 5×5×5 k-mesh, spin-polarised): from 29 s (bands at 15 k-points) to 58 s (bands at 81 k-points) on 16 vCPUs (AMD EPYC), summing to 2.3 min.", "Together these used 5.4 vCPU-hours."]}}